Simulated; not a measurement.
{"fragment": "C", "formula": "C", "covered_by": "CO*, 4 in the cell, or 3.9 a nm²", "face": "Ru(0001)", "about": "Part of a network of reactions for the thermal atomic layer deposition of Ru on itself. The slab was cut from the crystal at rev-vdW-DF2's lattice (a = 2.711, c = 4.276 Å), and is 6.4 Å thick, with its lowest 50% of atoms held. In rev-vdW-DF2's tests of this slab with Cl, CO and an adatom, a finer k-mesh than the energies' moved an energy of adsorption by up to 0.01 eV (0.5%), a wider cell (where the site was the same) by 0.01 eV (0.6%), and more held layers by 0.07 eV (3.3%), where the percentages are of those energies' mean size.", "method": "Plane-wave PAW DFT in our DFT code. rev-vdW-DF2 made the structures and vibrations, from starts that learned potentials proposed, and r²SCAN+rVV10, optB88-vdW and RPBE are single points on those structures. optB88-vdW is close kin to rev-vdW-DF2, so their agreement shows little. RPBE has no dispersion, so it binds large fragments too weakly, to the slab and to each other. A star marks what is adsorbed. Energies are electronic, with no zero-point energy unless they say so. PET-MAD ran with D3 dispersion. The slab is Ru64, with its lowest 32 atoms held, in a cell of 1.02 nm² by 22.5 Å, with a dipole correction. Its k-mesh is 2×2 shifted for structures and 3×3 shifted for energies, which are extrapolated from a Gaussian smearing of 0.2 eV. Each energy had a search for lower electronic states. rev-vdW-DF2's also tested for a magnet, and the other methods have spin only where it found one. In a bond or a structure the slab's atoms are marked (s) and the layer's (l), and z is from the slab's highest atom under the layer alone. Atoms count as bonded within 1.22 times the sum of their covalent radii plus 0.1 Å, and hollows of different stacking aren't told apart. Wavenumbers are with the slab held still, so by the reduced mass the stretch of a bond to one of its atoms is too low, by up to about half where that atom is much the lighter. The layer is held still too, so the stretch of a heavy atom's bond to one of its light atoms can be several times too low. The layer's copies are spectators, and whatever the equation names is added to them. Every structure has that same count, which stay whole on the slab but are arranged anew, and its energy is taken against the layer alone, as its own search arranged it, which needn't be the lowest way. What is added can squeeze the spectators into the rest of a small cell, which can cost more than on a wide face at this coverage. Only a metal atom that is added, bare or in a complex, may bond to spectators, and not if one of its ligands is their like. Any other bond to one counts as another species, and so as another step. Whether such a layer would form, or last at a process's temperature, isn't tested here.", "the_layer_alone_in_rev-vdW-DF2": {"copies_by_their_bonds": {"C to 1 Ru": 4}}, "known_errors": ["Against 9 binding energies of H, O and small molecules on Ru, Rh and Ir, derived from measurements, the mean absolute error was 0.33 eV (29% of the mean size) in rev-vdW-DF2, 0.49 (43%) in r²SCAN+rVV10, 0.33 (29%) in optB88-vdW and 0.29 (25%) in RPBE. In rev-vdW-DF2, all of them were too strong. RPBE's error is mostly that of NH₃ and two alkanes, which it binds too weakly or not at all. In rev-vdW-DF2, 7 differences between them of over 0.2 eV (0.61 on average) were 25% off, and 100% had the right sign. So rev-vdW-DF2 missed our pass mark (0.2 eV and 25%, with differences under 50% off and 85% right in sign). Trends between faces are barely tested. No measured case had a halogen, a precursor or a large ligand, or was on Mo or a compound.", "That check is of clean faces. Among spectators only two values were checked, water's binding among O on Ru and CO's barrier to burning among O on Rh (with 0.44 of a layer, against the measured 0.5), and the mean absolute error was 0.18 eV (20% of the mean size) in rev-vdW-DF2, 0.33 (37%) in r²SCAN+rVV10, 0.18 (21%) in optB88-vdW and 0.27 (30%) in RPBE. These are too few for a pass.", "A lower arrangement may exist. A fragment that is no step's reactant has seldom had such a start.", "Of 161 random states and tops on covered faces, a search twice as long from another seed found one lower by over 0.1 eV for 29 (18%), by 1.12 eV at most, and only a higher one for 25. It found one for 1 of the 2 that had none.", "In 14 random cases with no spin in the narrower cells, VASP's r²SCAN+rVV10 gave the saddles' heights over their two ends within 0.008 eV of this program's on average (1.0% of their mean size), and 0.04 eV at worst."], "search": "The learned potential PET-MAD relaxed 56 starts, and then 32 changes to the lowest. Another learned potential relaxed the lowest again. DFT relaxed 5 of the proposed structures.", "reaction": "CH4(g) → C* + 2 H2(g)", "its_energy_eV": {"covered": {"rev-vdW-DF2": 1.24, "r²SCAN+rVV10": 1.29, "optB88-vdW": 1.3, "RPBE": 1.7, "range": "0.46 eV, 33% of their mean size (0.06 eV without RPBE)", "signs": "agree"}, "clean": {"rev-vdW-DF2": 1.1, "r²SCAN+rVV10": 1.13, "optB88-vdW": 1.15, "RPBE": 1.46}}, "rise_from_the_clean_face_eV": {"rev-vdW-DF2": 0.14, "r²SCAN+rVV10": 0.16, "optB88-vdW": 0.14, "RPBE": 0.24, "range": "0.10 eV, 59% of their mean size (0.02 eV without RPBE)", "signs": "agree"}, "in_rev-vdW-DF2": {"bonded": "C to 3 Ru", "bonded_on_the_clean_face": "C to 3 Ru", "bonds_to_the_slab_Å": {"C1–Ru(s)": [1.9, 1.93, 1.94]}, "bader_charge_e": -0.61, "work_function_eV": {"the_layer_alone": 5.94, "with_it": 5.99}, "wavenumbers_cm-1": "488 512 579", "to_the_nearest_spectators_Å": ["C1–C(l) 3.50", "C1–C(l) 4.31", "C1–C(l) 4.36"], "structure_Å": "C1 0.00 0.00 0.92; Ru(s) -1.47 -0.82 -0.06; Ru(s) 1.40 -0.82 -0.06; Ru(s) -0.03 1.66 -0.06; C(l) -2.93 1.66 1.87; C(l) 1.34 3.97 1.90; C(l) 4.21 -0.57 1.88"}, "run_times": ["a search for a fragment's layers with the learned potential PET-MAD (104 atoms): 2,716 s on 16 vCPUs (AMD EPYC).", "anneals by molecular dynamics, and relaxations with a learned potential, and not DFT (72 atoms): 202 s on one shared H100.", "relaxations with a learned potential, and not DFT, 2 runs (72 to 73 atoms): 1 to 2 s each on one shared H100.", "rev-vdW-DF2 relaxation of a slab in our DFT code, 9 runs (72 to 73 atoms): 74 to 137 s each on 16 vCPUs (AMD EPYC, Intel Xeon).", "rev-vdW-DF2 single point on a slab in our DFT code, with a search for lower electronic states, 3 runs (72 to 73 atoms): 20 to 278 s each on 16 vCPUs (AMD EPYC, Intel Xeon).", "a search for a fragment's poses with the learned potential PET-MAD (65 atoms): 33 s on 16 vCPUs (AMD EPYC).", "a search for a fragment's poses among spectators with the learned potential PET-MAD (73 atoms): 232 s on 16 vCPUs (Intel Xeon).", "r²SCAN+rVV10 single point on a slab in our DFT code, with a search for lower electronic states, 2 runs (72 to 73 atoms): 102 to 490 s each on 16 vCPUs (AMD EPYC, Intel Xeon).", "optB88-vdW single point on a slab in our DFT code, with a search for lower electronic states, 2 runs (72 to 73 atoms): 41 to 46 s each on 16 vCPUs (AMD EPYC).", "RPBE single point on a slab in our DFT code, with a search for lower electronic states, 2 runs (72 to 73 atoms): 32 to 46 s each on 16 vCPUs (AMD EPYC).", "rev-vdW-DF2 force constants of an adsorbate by finite differences in our DFT code (73 atoms): 77 s on 16 vCPUs (AMD EPYC)."]}